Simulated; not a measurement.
{"material": "amorphous Si₅₉Al₄₁ oxynitride with 59% N", "nominal_atomic_percent": {"Al": 17.18, "N": 34.27, "O": 23.82, "Si": 24.73}, "how_its_cells_were_made": "The learned potential PET-MAD-S 1.6 cooled 6 melts of about 105 atoms (starting temperature 3800 to 4100 K) at 83 to 90 K/ps, with its pressure corrected to DFT's, to 45% of their starting temperature, and then to 300 K in a few ps. VASP, in r²SCAN+rVV10 without spin, then relaxed each glass's atoms and volume at 0 K. Springs kept the hot anions from pairing. So fast a quench leaves more disorder than a real glass has, and the composition may really crystallise or unmix.", "cell": "Number 3 of 6. One cell's values scatter about the glass's.", "atoms_in_the_cell": {"Al": 18, "N": 36, "O": 25, "Si": 26}, "structure": {"method": "A learned potential's quench, last relaxed in r²SCAN+rVV10 by our DFT code.", "cubic_cell_side_angstrom": 10.462, "positions_angstrom": {"Al": [[7.81, 4.68, 8.85], [3.85, 10.33, 0.83], [1.34, 5.64, 2.57], [4.59, 4.17, 9.4], [7.5, 1.79, 7.65], [4.94, 2.92, 6.29], [0.9, 0.41, 1.21], [9.99, 0.94, 9.05], [2.54, 9.72, 8.4], [3.4, 8.29, 5.97], [7.37, 7.59, 5.5], [2.43, 4.75, 6.58], [5.25, 10.31, 5.58], [4.92, 9.08, 3.05], [9.53, 3.67, 6.99], [5.1, 0.17, 8.15], [9.52, 5.9, 1.13], [1.88, 2.44, 5.32]], "N": [[7.39, 6.51, 8.9], [8.61, 7.98, 6.89], [9.27, 2.63, 8.68], [6.51, 6.11, 6.12], [2.38, 8.18, 9.5], [1.37, 0.64, 9.09], [0.25, 9.17, 0.81], [2.09, 4.09, 1.88], [0.95, 6.29, 0.77], [9.92, 1.6, 0.56], [8.6, 4.43, 4.91], [4.72, 2.85, 2.28], [3.72, 6.31, 5.92], [7.18, 9.56, 5.42], [7.52, 3.63, 7.16], [8.73, 4.36, 0.34], [10.23, 2.46, 5.55], [8.58, 0.06, 2.81], [9.11, 0.43, 7.41], [5.7, 1.28, 6.76], [0.9, 3.96, 9.81], [5.78, 0.41, 3.58], [6.62, 5.05, 2.15], [9.85, 7.75, 9.47], [8.33, 7.3, 1.27], [4.72, 6.93, 8.35], [9.81, 10.08, 5.19], [2.02, 5.92, 7.99], [2.59, 1.36, 1.03], [5.62, 0.26, 0.98], [3.45, 5.4, 10.17], [5.81, 3.74, 4.83], [2.18, 6.87, 3.61], [9.53, 5.37, 8.06], [7.27, 2.29, 1.65], [3.95, 9.6, 7.14]], "O": [[3.55, 9.19, 2.01], [6.32, 4.0, 9.98], [6.03, 9.1, 9.23], [6.08, 7.82, 2.89], [1.68, 8.42, 5.77], [9.52, 2.71, 2.91], [2.58, 2.11, 3.76], [4.28, 5.36, 3.3], [4.46, 8.93, 4.73], [2.11, 4.58, 4.8], [7.83, 1.74, 4.73], [0.71, 0.42, 2.94], [8.2, 9.86, 0.01], [0.05, 6.4, 5.21], [0.03, 8.34, 3.48], [3.79, 0.24, 9.48], [3.21, 3.08, 6.36], [10.02, 5.47, 2.83], [5.74, 7.13, 0.47], [4.93, 4.42, 7.59], [8.19, 6.95, 4.12], [6.64, 0.99, 9.06], [0.88, 3.92, 7.12], [1.55, 0.91, 6.28], [3.6, 2.75, 9.28]], "Si": [[5.42, 4.22, 3.21], [5.06, 5.99, 6.95], [8.9, 7.0, 8.25], [2.94, 2.65, 2.3], [10.42, 0.86, 6.14], [2.64, 1.57, 9.74], [6.03, 7.38, 9.36], [10.07, 9.89, 3.52], [1.0, 7.6, 4.58], [3.13, 6.68, 9.05], [0.71, 4.96, 8.39], [8.69, 9.55, 6.38], [7.18, 3.91, 0.99], [3.18, 5.78, 4.38], [8.84, 1.58, 1.94], [1.99, 4.84, 0.37], [0.93, 7.87, 10.35], [9.03, 2.82, 4.43], [9.31, 5.86, 4.27], [9.87, 3.18, 10.18], [9.13, 8.55, 0.41], [7.05, 4.52, 5.72], [7.42, 0.26, 4.1], [5.81, 1.49, 2.17], [6.67, 10.3, 10.22], [6.72, 6.85, 1.78]]}}, "density": {"method": "The volume that VASP's r²SCAN+rVV10 gave after the learned potential's quench.", "known_error": "It was 4% from the measured density (root mean square) in 45 oxide glasses and dense films.", "g_per_cm3": 3.07}, "thermal_conductivity": {"method": "Calculated by the harmonic theory of Allen and Feldman, in r²SCAN+rVV10 without spin, by our plane-wave PAW DFT code. That relaxed the cell's atoms again at its volume, to 0.003 eV/Å, and found its force constants by perturbation theory, at 500 eV and Γ. They were interpolated to 4×4×4 wavevectors, with the long-ranged forces of the Born charges. A mode's diffusivity sums its couplings to the others by the heat flux, and we gave that sum's delta function a Gaussian's standard deviation of 1.6 meV, which is four spacings of the lower half of the modes. The modes have Bose–Einstein statistics, and the structure is frozen at every temperature. Anharmonicity, the long free paths of sound waves, any electrons' heat and a film's interfaces are left out.", "known_error": "It usually reads low, and it failed its check on films. For about 55 bulk oxide glasses at room temperature, it gave a median 0.8 of the measured value, and 0.65 to 1.1 for eight in ten. About a quarter of those were measured as diffusivities, which we multiplied by our own heat capacities. For 19 oxide and nitride films the median was 0.8 too, but that range was 0.5 to 1.6, and it predicted the changes between one laboratory's films no better than assuming none. In–Zn and In–Ga–Zn oxides read 0.45 to 0.75, and no oxide of Hf or Zr could be checked. Other temperatures are nearly unchecked, and the cold values can be much lower still, as Si₃N₄'s was at 100 K.", "cautions": ["Some of these results are doubtful; see the notes after them."], "at_300_k_w_per_m_k": 1.32, "along_x_y_and_z_at_300_k_w_per_m_k": [1.39, 1.27, 1.29], "by_temperature_w_per_m_k": {"100 K": 0.494, "150 K": 0.791, "200 K": 1.02, "250 K": 1.19, "300 K": 1.32, "400 K": 1.49, "500 K": 1.59, "600 K": 1.66}, "notes_on_the_results": {"cautions": ["In this cell, halving or doubling the Gaussian changes the value at 100 K by 10%."]}}, "dielectric_response": {"method": "Perturbation theory in r²SCAN+rVV10 by our DFT code, on a shifted 2×2×2 mesh, with the ions' part from the harmonic modes at Γ. One soft mode can dominate that part in a cell.", "known_error": "These weren't themselves checked against measurements. In 356 oxide cells both constants were a median 2% above those of a method in VASP, whose static constant erred by about 25% against measured oxides. That one was 1.6 to 1.8 times too high for five of nine films with much La or Zr, and only 0.4 to 0.6 of the four highest measured constants, those of Nb₂O₅, SrTa₂O₆, LaLuO₃ and a bismuth borate.", "electronic_dielectric_constant": 3.58, "static_dielectric_constant": 8.83, "mean_born_charges_e": {"Al": 2.83, "N": -2.36, "O": -1.95, "Si": 3.18}}, "run_times": ["r²SCAN+rVV10 relaxation, perturbation theory with a field and Allen–Feldman sums in our DFT code (105 atoms): 397 s on 16 vCPUs (AMD EPYC)."]}